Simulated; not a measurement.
{"formula": "AgClF", "space_group": "C2/c", "property": "magnetic ground state among collinear orders", "method": {"name": "r²SCAN", "program": "dft", "known_error": "On insulators without a U in our tests, it told rightly whether a magnet has a net moment or is an antiferromagnet in 124 of 135, missed measured ordered moments by 0.4 μB on average, and gave an order to 9 of 22 that really have none. Its competing phases and elements may have used any of our builds. Put on one zero, their energies agreed within 0.13 meV per atom in nine of ten, but about one magnetic run in fifty ended in another state."}, "notes": ["The moments are spins alone, and a site's is that within a sphere whose radius is about 0.4 of its atom's shortest bond."], "caution": "Some of these results are doubtful; see the notes after them.", "values": {"magnetic_order": "antiferromagnetic", "kind_of_order_is_decided_in_this_method": true, "net_moment_μB_per_formula_unit": 0.0, "site_moments_μB": {"Ag": [0.22, -0.22]}, "list_of_orders": [{"order": "the ground state's order (spins opposed in all of the Ag–Ag pairs at 4.12 Å and all at 4.21 Å)", "energy_meV_per_magnetic_atom": -14.0}, {"order": "spins opposed in all of the Ag–Ag pairs at 4.12 Å and none at 4.21 Å", "energy_meV_per_magnetic_atom": -10.4}, {"order": "spins opposed in half of the Ag–Ag pairs at 4.12 Å (0.2 μB on only half of the Ag)", "energy_meV_per_magnetic_atom": -6.1}, {"order": "spins opposed in all of the Ag–Ag pairs at 4.12 Å and half at 4.21 Å", "energy_meV_per_magnetic_atom": -5.4}, {"order": "no moments", "energy_meV_per_magnetic_atom": 0}]}, "structure": {"cell": {"a": 5.893, "b": 5.772, "c": 7.216, "beta": 100.89}, "sites": [["Ag", "4c", 0.25, 0.25, 0], ["Cl", "4e", 0, 0.5348, 0.25], ["F", "4a", 0, 0, 0]], "relaxed_in": "r²SCAN", "starting_structure": "a calculated one from the Open Quantum Materials Database"}, "ground_state": {"method": "r²SCAN", "program": "dft", "energy_above_hull_meV_per_atom": 4}, "notes_on_the_results": {"notes": ["By their coarse meshes of k-points, the list's energies can be several meV off.", "Spins are opposed in all of the Ag–Ag pairs at 4.12 Å and in all at 4.21 Å. The spins form alternating (100) layers, 2.9 Å apart. The pairs that F bridges at over 140° are Ag–F–Ag at 4.12 Å (180°), all opposed.", "This is the lowest state found from nine collinear starts. The list's distances and energies, per Ag, are from rougher runs with fewer k-points, on the structure relaxed from parallel spins. With the full k-points, and relaxed only where that promised a gain, this state lies 9.3 meV per Ag below the state without moments. Relaxing this order promised next to no gain, so its structure is the one to which the parallel start relaxed.", "In r²SCAN, a gap as narrow as this crystal's is often half the real one, or less."]}}